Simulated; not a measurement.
{"material": "amorphous SiO₂/largely crystalline HfO₂ with an oxide layer of Bi, at 10.9×10¹⁴ cations/cm²", "family": "thinner and thicker dipole layers between amorphous silica and largely crystalline hafnia", "design": {"dopant": "Bi", "codopant": null, "share": 50, "cations": 12}, "added_cations_1e14_per_cm2": {"Bi": 10.88}, "method": "Learned potentials made this structure. NEP89 quenched the two films, and PET-MAD relaxed them, and then, with every mass set to 25 u, melted the middle of the stack at 5000 K, held it at 3200 K for 4.5 ps, cooled it to 1400 K in 9 ps and then to 100 K, and relaxed it. r²SCAN at 500 eV (PAW, Γ point, dipole correction) then relaxed it for up to 12 steps, towards 0.12 eV/Å. Atoms tagged 0 stayed where the potentials put them, and those tagged 2 moved as one body. The undoped stacks' and crystalline oxides' values were calculated beforehand in the DFT code, with the same PAW files. A threshold shift is the vacuum step of a blank, which is the same stack with a layer of HfO₂, less this stack's. The blank's layer has as many cations as this one. What HSE06 adds to the blank is taken from a blank with eight. No cell was tested for whether bonds still join the silica to the hafnia.", "check_against_measurements": "At this dose the method failed its check. With La, Al and Y, mean shifts from the blank were 0.37 V off, where predicting no shift gives 0.29, though the three came out in the measured order. From the stack with no layer, which wasn't the check's zero, they were 0.20 V off. The measured values were interpolated or scaled from other doses, and the other elements and quantities are unchecked at this one. No measured shift was compared for Bi.", "limits": "There is no silicon channel, gate metal or fixed charge, and the layer was put at the interface by hand. The potentials have no explicit long-range electrostatics. PET-MAD's energies favour large dipoles more than r²SCAN's do, so it probably exaggerates differences between layers. The slab's free faces can set its gap. The melt's height is fixed by an assumed volume for each oxide, which the added thickness mostly repeats.", "note": "This is one small glass. Its step scatters from glass to glass by 0.6 to 1.2 V, depending on the layer, so only the mean of many is a prediction. A state's shares are as the DFT code divides it among the atoms, and another division would give other shares.", "zero_of_the_shifts": "The blank only adds HfO₂ to HfO₂, which should shift nothing, yet its vacuum step lies 0.41 ± 0.05 V from that of the stack with no layer, for an unknown cause. So the zero of these shifts is unsure by about that much, and those from the blank were mostly more negative than the measured ones.", "threshold_shift_of_all_cells_V": {"mean": -0.987, "standard_error": 0.062, "cells": 127, "mean_from_the_stack_with_no_layer": -0.577}, "r2SCAN": {"vacuum_step_hafnia_less_silica_eV": -0.584, "slab_gap_eV": 2.801, "highest_filled_state_shares": {"Si": 0.0, "O": 0.78, "Hf": 0.04, "Bi": 0.17}, "lowest_empty_state_shares": {"Si": 0.01, "O": 0.44, "Hf": 0.03, "Bi": 0.53}, "threshold_shift_V": -1.021, "largest_force_left_eV_per_angstrom": 0.113, "dopants": {"Bi": {"effective_coordination_number": 4.01, "oxygen_bond_angstrom": 2.208, "share_of_its_oxygens_on_Si": 0.39, "share_of_its_oxygens_on_Hf": 0.53}}, "Si_O_Si_bridges": 41, "oxygens_on_one_Si": 14, "O_O_bonds": 0}, "structure_from_the_learned_potentials": {"cell_angstrom": [10.5, 10.5, 31.0], "elements": "Si Si Si O Si O Si O O O O Si Si Si Si O O Si O Si Si O O Si O Si O O Si O O Si O Si O Si Si O Si Si Si O O O O O O O O Si O O O O Si O O O O O O O O O O O O O O O O O O Hf Hf O O O O O O O O O Hf O O O O O O O O Hf O O O Hf O Hf O O Hf O Hf Hf Hf O O O Hf O O Hf Hf O O Hf O O Hf Hf O O O Hf Hf O O Hf Hf O Hf O O O O Hf Hf O O Hf O O O O Bi Bi O O O O Bi O Bi O O Bi Bi O O Bi O Bi O O Bi O O Bi O O Bi Bi", "tags": "101111000111011101011101101001101000010001110000010101001001000001010111211112112111222122212111221211221122222222112222112121111211212112121221111111111111111111111111111111", "positions_angstrom": [[2.984, 7.275, 11.164], [4.583, 10.281, 6.085], [5.578, 6.153, 10.932], [9.232, 10.392, 12.187], [9.925, 0.856, 11.101], [8.176, 3.799, 10.076], [7.96, 3.932, 8.471], [3.571, 0.845, 5.327], [2.392, 4.998, 7.589], [2.947, 3.522, 10.802], [5.912, 6.992, 9.603], [8.437, 6.276, 11.698], [2.43, 1.911, 5.844], [2.576, 0.023, 11.209], [4.49, 3.254, 10.354], [3.188, 0.667, 9.873], [4.439, 0.126, 7.688], [4.492, 4.405, 14.851], [9.932, 1.533, 7.343], [8.702, 3.458, 11.554], [6.031, 2.679, 12.912], [4.447, 6.928, 11.805], [4.771, 2.489, 8.866], [10.194, 3.605, 17.241], [5.238, 2.406, 11.533], [3.667, 1.329, 8.489], [3.091, 6.643, 9.682], [2.744, 3.464, 5.416], [8.448, 7.494, 6.642], [10.437, 8.476, 10.371], [0.995, 0.408, 11.124], [3.612, 7.319, 6.372], [1.851, 6.508, 12.032], [7.721, 10.218, 5.903], [0.664, 5.128, 5.723], [2.115, 6.365, 8.42], [6.062, 6.389, 8.11], [9.2, 4.885, 12.191], [2.249, 4.91, 5.964], [8.604, 1.15, 8.197], [9.87, 1.815, 5.739], [5.202, 4.694, 10.385], [9.11, 0.836, 9.699], [8.76, 6.518, 10.141], [9.361, 3.34, 5.402], [0.924, 1.578, 5.274], [7.606, 2.42, 8.012], [9.434, 7.773, 7.92], [8.337, 8.736, 5.601], [9.952, 7.32, 9.368], [4.711, 6.505, 7.25], [2.72, 8.878, 11.19], [7.852, 10.403, 7.516], [5.808, 1.449, 13.94], [9.651, 4.77, 6.146], [9.295, 4.494, 7.718], [0.646, 6.271, 9.063], [6.132, 10.405, 5.558], [3.072, 6.178, 5.316], [8.786, 6.959, 16.744], [4.128, 8.732, 5.786], [7.008, 7.414, 7.336], [8.808, 6.131, 5.811], [6.715, 4.896, 8.1], [2.352, 7.602, 7.382], [8.946, 3.909, 16.222], [8.712, 0.802, 5.16], [2.507, 1.402, 17.456], [2.51, 1.845, 7.471], [7.6, 2.83, 12.534], [6.862, 6.027, 11.896], [9.962, 2.443, 11.547], [8.595, 1.642, 25.767], [2.956, 6.855, 21.674], [8.287, 10.333, 21.656], [7.142, 8.619, 21.969], [1.142, 3.439, 16.518], [8.564, 3.393, 23.812], [1.755, 3.604, 19.9], [3.008, 10.175, 15.341], [0.91, 8.628, 25.84], [1.885, 8.572, 21.939], [7.176, 5.113, 21.943], [4.416, 8.616, 22.157], [4.719, 5.131, 24.296], [8.598, 8.635, 25.776], [8.562, 10.382, 23.82], [1.858, 5.123, 21.896], [5.839, 3.384, 24.0], [3.349, 1.635, 25.779], [8.567, 6.893, 23.811], [4.477, 1.6, 22.121], [0.594, 6.887, 24.011], [3.009, 3.413, 21.708], [5.406, 5.091, 18.381], [9.577, 3.571, 20.331], [3.35, 8.626, 25.767], [7.308, 6.884, 25.393], [9.471, 10.214, 19.95], [9.975, 5.139, 24.298], [3.087, 4.351, 14.033], [6.83, 6.863, 20.197], [7.303, 3.388, 25.393], [3.315, 6.864, 23.819], [8.282, 6.861, 21.732], [2.975, 10.337, 21.673], [9.975, 8.634, 24.31], [3.309, 10.388, 23.822], [3.31, 3.375, 23.813], [3.348, 5.122, 25.773], [9.975, 1.636, 24.305], [0.908, 1.637, 25.835], [0.905, 5.137, 25.831], [7.306, 10.386, 25.401], [5.642, 8.589, 20.546], [9.721, 5.277, 22.182], [0.587, 3.386, 24.014], [2.059, 10.382, 25.41], [6.159, 8.632, 25.824], [0.588, 10.384, 24.027], [8.211, 3.345, 21.726], [5.717, 5.086, 20.444], [6.154, 5.135, 25.822], [0.023, 8.718, 18.152], [8.595, 5.143, 25.763], [0.339, 5.197, 20.421], [5.682, 1.558, 20.452], [1.67, 10.192, 20.063], [7.16, 1.548, 21.891], [2.058, 6.878, 25.403], [9.886, 0.15, 17.66], [1.976, 1.663, 21.866], [4.718, 1.636, 24.302], [9.707, 8.669, 22.102], [6.156, 1.641, 25.826], [9.65, 1.558, 22.139], [4.33, 10.296, 20.154], [4.726, 8.63, 24.3], [0.435, 8.6, 20.39], [5.834, 10.385, 24.016], [6.811, 10.282, 20.101], [2.059, 3.382, 25.401], [5.84, 6.881, 24.002], [4.431, 5.095, 22.092], [9.822, 2.183, 17.966], [6.781, 3.323, 20.183], [3.916, 10.252, 17.635], [0.406, 1.709, 20.323], [5.666, 4.042, 13.74], [9.54, 6.905, 20.137], [5.142, 1.588, 18.247], [8.867, 7.424, 12.724], [3.264, 3.348, 18.118], [4.29, 3.277, 20.147], [0.482, 6.776, 16.978], [5.676, 8.264, 18.133], [4.774, 5.801, 15.61], [1.802, 4.388, 12.395], [10.489, 8.72, 12.469], [0.211, 0.338, 15.904], [8.102, 10.158, 17.206], [7.946, 8.255, 18.295], [4.294, 6.902, 20.151], [8.545, 5.616, 15.06], [3.198, 0.521, 12.6], [0.042, 6.086, 14.979], [4.349, 6.654, 17.65], [10.432, 4.975, 18.189], [1.575, 6.878, 20.023], [1.771, 1.549, 15.36], [5.424, 0.066, 16.08], [4.521, 3.137, 15.934], [4.621, 10.099, 14.007], [6.32, 1.899, 16.427]]}, "structure_after_r2SCAN": {"cell_angstrom": [10.5, 10.5, 31.0], "elements": "Si Si Si O Si O Si O O O O Si Si Si Si O O Si O Si Si O O Si O Si O O Si O O Si O Si O Si Si O Si Si Si O O O O O O O O Si O O O O Si O O O O O O O O O O O O O O O O O O Hf Hf O O O O O O O O O Hf O O O O O O O O Hf O O O Hf O Hf O O Hf O Hf Hf Hf O O O Hf O O Hf Hf O O Hf O O Hf Hf O O O Hf Hf O O Hf Hf O Hf O O O O Hf Hf O O Hf O O O O Bi Bi O O O O Bi O Bi O O Bi Bi O O Bi O Bi O O Bi O O Bi O O Bi Bi", "tags": "101111000111011101011101101001101000010001110000010101001001000001010111211112112111222122212111221211221122222222112222112121111211212112121221111111111111111111111111111111", "positions_angstrom": [[2.961, 7.22, 11.164], [4.583, 10.281, 6.085], [5.563, 6.108, 10.954], [9.245, 10.381, 12.191], [9.928, 0.822, 11.085], [8.178, 3.787, 10.058], [7.96, 3.932, 8.471], [3.571, 0.845, 5.327], [2.392, 4.998, 7.589], [2.956, 3.452, 10.826], [5.892, 6.943, 9.615], [8.434, 6.242, 11.686], [2.43, 1.911, 5.844], [2.561, -0.028, 11.157], [4.492, 3.194, 10.371], [3.166, 0.623, 9.829], [4.439, 0.126, 7.688], [4.487, 4.07, 14.711], [9.932, 1.533, 7.343], [8.709, 3.392, 11.51], [6.067, 2.396, 12.786], [4.428, 6.896, 11.808], [4.771, 2.489, 8.866], [9.893, 2.976, 16.818], [5.266, 2.203, 11.406], [3.667, 1.329, 8.489], [3.094, 6.589, 9.682], [2.744, 3.464, 5.416], [8.448, 7.494, 6.642], [10.42, 8.462, 10.379], [0.989, 0.365, 11.093], [3.612, 7.319, 6.372], [1.828, 6.464, 12.03], [7.721, 10.218, 5.903], [0.664, 5.128, 5.723], [2.115, 6.365, 8.42], [6.062, 6.389, 8.11], [9.154, 4.823, 12.166], [2.249, 4.91, 5.964], [8.604, 1.15, 8.197], [9.87, 1.815, 5.739], [5.225, 4.624, 10.468], [9.09, 0.811, 9.696], [8.763, 6.485, 10.131], [9.361, 3.34, 5.402], [0.924, 1.578, 5.274], [7.606, 2.42, 8.012], [9.434, 7.773, 7.92], [8.337, 8.736, 5.601], [9.945, 7.314, 9.372], [4.711, 6.505, 7.25], [2.704, 8.826, 11.156], [7.852, 10.403, 7.516], [5.894, 1.128, 13.764], [9.651, 4.77, 6.146], [9.295, 4.494, 7.718], [0.645, 6.275, 9.054], [6.132, 10.405, 5.558], [3.072, 6.178, 5.316], [8.567, 6.343, 16.564], [4.128, 8.732, 5.786], [7.008, 7.414, 7.336], [8.808, 6.131, 5.811], [6.715, 4.896, 8.1], [2.352, 7.602, 7.382], [8.644, 3.342, 15.82], [8.712, 0.802, 5.16], [2.242, 0.824, 17.088], [2.51, 1.845, 7.471], [7.63, 2.66, 12.432], [6.856, 6.033, 11.908], [10.005, 2.423, 11.49], [8.149, 0.961, 25.409], [2.543, 6.185, 21.324], [7.877, 9.665, 21.302], [6.725, 7.952, 21.619], [0.843, 2.841, 16.095], [8.119, 2.712, 23.455], [1.356, 2.934, 19.536], [2.921, 9.673, 14.969], [0.465, 7.947, 25.483], [1.465, 7.898, 21.598], [6.756, 4.443, 21.611], [3.986, 7.956, 21.798], [4.274, 4.45, 23.939], [8.153, 7.954, 25.419], [8.116, 9.701, 23.463], [1.425, 4.451, 21.544], [5.394, 2.703, 23.643], [2.904, 0.954, 25.421], [8.122, 6.212, 23.454], [4.035, 0.927, 21.769], [0.149, 6.206, 23.654], [2.576, 2.742, 21.365], [4.942, 4.427, 18.092], [9.175, 2.884, 19.948], [2.905, 7.945, 25.409], [6.863, 6.203, 25.036], [9.064, 9.489, 19.578], [9.529, 4.458, 23.94], [3.047, 4.229, 13.98], [6.433, 6.192, 19.852], [6.858, 2.707, 25.035], [2.87, 6.183, 23.461], [7.87, 6.19, 21.374], [2.568, 9.674, 21.318], [9.529, 7.953, 23.952], [2.864, 9.706, 23.464], [2.865, 2.694, 23.456], [2.903, 4.441, 25.415], [9.53, 0.955, 23.948], [0.463, 0.956, 25.478], [0.46, 4.456, 25.473], [6.861, 9.705, 25.043], [5.245, 7.932, 20.202], [9.287, 4.581, 21.808], [0.142, 2.705, 23.657], [1.614, 9.701, 25.053], [5.714, 7.951, 25.467], [0.143, 9.703, 23.669], [7.805, 2.685, 21.365], [5.31, 4.43, 20.123], [5.708, 4.454, 25.465], [-0.236, 8.084, 17.81], [8.15, 4.462, 25.406], [-0.076, 4.523, 20.061], [5.279, 0.902, 20.124], [1.272, 9.532, 19.719], [6.744, 0.89, 21.554], [1.613, 6.197, 25.046], [9.693, -0.509, 17.225], [1.529, 1.003, 21.507], [4.273, 0.955, 23.945], [9.285, 7.987, 21.749], [5.711, 0.96, 25.468], [9.232, 0.876, 21.762], [3.935, 9.65, 19.796], [4.281, 7.949, 23.943], [0.054, 7.933, 20.054], [5.389, 9.704, 23.659], [6.424, 9.634, 19.756], [1.613, 2.701, 25.044], [5.395, 6.2, 23.644], [3.994, 4.424, 21.739], [9.526, 1.523, 17.466], [6.381, 2.669, 19.835], [3.72, 9.704, 17.26], [-0.008, 1.032, 19.963], [5.636, 3.743, 13.587], [9.147, 6.239, 19.77], [4.855, 0.992, 17.952], [8.874, 7.378, 12.716], [2.86, 2.8, 17.813], [3.869, 2.598, 19.804], [0.258, 6.128, 16.74], [5.347, 7.688, 17.867], [4.941, 5.426, 15.467], [1.744, 4.321, 12.386], [10.475, 8.68, 12.497], [0.073, -0.42, 15.476], [7.924, 9.488, 16.776], [7.674, 7.711, 18.016], [3.903, 6.255, 19.814], [8.267, 5.155, 14.817], [3.218, 0.464, 12.53], [-0.192, 5.542, 14.734], [4.05, 6.098, 17.343], [10.126, 4.285, 17.838], [1.19, 6.2, 19.657], [1.561, 0.943, 14.987], [5.292, -0.359, 15.781], [4.411, 2.733, 15.685], [4.635, 9.777, 13.722], [6.151, 1.486, 16.26]]}, "run_times": ["melt and quench of 2 cells with the learned potential PET-MAD, 64 runs (174 atoms): 2,103 to 5,799 s each on 4 vCPUs (AMD EPYC, Intel Xeon).", "r²SCAN relaxation, 127 runs (174 atoms): 125 to 728 s each on 16 vCPUs (AMD EPYC, Intel Xeon).", "HSE06 single point, 4 runs (174 atoms): 515 to 901 s each on 16 vCPUs (AMD EPYC)."]}